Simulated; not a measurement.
{"material": "amorphous Si₇₀P₃₀ oxide", "family": "silicate glasses and oxynitrides", "design": {"base": "Si", "second": "P", "second_percent": 30, "third": null, "third_percent": 0, "fourth": null, "fourth_percent": 0, "nitrogen": 0}, "nominal_atomic_percent": {"O": 68.25, "P": 9.52, "Si": 22.22}, "method": "One cell of this glass, which learned potentials quenched from the melt and DFT then relaxed. One cell's values scatter about the glass's. Springs kept the hot anions from pairing. So fast a quench leaves more disorder than a real glass has, and the composition may really crystallise or unmix. VASP then calculated the cells in r²SCAN+rVV10 at one k-point, without spin. A cell counts as relaxed if no force is over 0.15 eV/Å. A learned potential proposes how the ions follow a strain or a field, and directions in which it slides are pinned. That can leave one cell's modulus a fifth too high. The moduli are Voigt's averages, an upper bound. Neighbours are counted within 1.32 times the cation's usual distance to its three nearest anions, and their means are over the cations. The mean bond length averages each kind of bond's median. The formation energy is from the elements' crystals and molecules, whose runs had their own cutoff and k-meshes, with no correction. The electrons' responses are plain r²SCAN's. The spectrum is of independent electrons on a finer mesh, with the empty bands raised by HSE06's shift. Tauc's line is fitted where α is 30,000 to 200,000 per cm, and no gap is given where it ends well below the cells' lowest transitions. The index is at 633 nm, from ε∞ in a finite field, with that spectrum's dispersion.", "check_against_measurements": {"summary": "Against measurements on dense films and bulk glasses of oxides and oxynitrides, this method's mean error, and its root-mean-square error in a change, were: density 1% low and 5% (45 cases); Young's modulus 18% low and 21% (29 cases); index 1% high and 3% (34 cases); dielectric constant κ 3% low and 37% (76 cases); Tauc gap 13% low and 23% (31 cases, and 1 with no value). Over amorphous materials of all sorts, they were 1% high and 2% for 50 bond lengths, and 1% high and 13% for 53 coordination numbers. No formation energy or thermal conductivity was compared.", "properties": {"density": {"bar": "met", "least_change_taken_as_resolved": "12%"}, "Young's modulus": {"bar": "missed, with an error in a change of 21% (23% among films), against a bar of 11% and 64% for predicting no change", "least_change_taken_as_resolved": "26%"}, "refractive index": {"bar": "missed, with an error in a change of 4.1% among films, against a bar of 3.5% and 19% for predicting no change", "least_change_taken_as_resolved": "7%"}, "dielectric constant κ": {"bar": "missed, with an error in a change of 37% (45% among films), against a bar of 15% and 90% for predicting no change", "least_change_taken_as_resolved": "45%"}, "Tauc gap": {"bar": "missed, with an error in a change of 23%, against a bar of 9% and 39% for predicting no change", "least_change_taken_as_resolved": "26%"}, "mean bond length": {"bar": "missed, with an error in a change of 2.7% among films, against a bar of 2% and 22% for predicting no change", "least_change_taken_as_resolved": "4%"}, "mean coordination number": {"bar": "missed, with an error in a change of 13% (15% among films), against a bar of 10% and 69% for predicting no change", "least_change_taken_as_resolved": "17%"}}}, "atoms_in_the_cell": {"O": 71, "P": 10, "Si": 23}, "density_g_per_cm3": 2.437, "youngs_modulus_gpa": 65.319, "mean_coordination": 4.091, "mean_bond_length_angstrom": 1.602, "formation_energy_ev_per_atom": -2.718, "static_dielectric_constant": 4.362, "refractive_index": 1.506, "tauc_gap_ev": 7.654, "bulk_modulus_gpa": 42.883, "shear_modulus_gpa": 26.209, "electronic_dielectric_constant": 2.245, "hse06_gap_between_levels_at_gamma_ev": 6.362, "failures": [], "structure_from_the_learned_potential": {"cubic_cell_side_angstrom": 11.261, "positions_angstrom": {"O": [[7.31, 10.083, 5.946], [9.267, 9.823, 4.162], [5.586, 7.158, 3.108], [6.744, 10.054, 3.424], [0.628, 10.097, 4.38], [8.191, 10.607, 9.54], [1.147, 5.337, 0.565], [11.064, 3.81, 2.202], [1.199, 7.858, 6.754], [10.846, 8.904, 2.135], [2.287, 9.846, 6.177], [4.524, 7.567, 7.769], [10.42, 0.134, 2.465], [0.53, 1.616, 6.703], [2.458, 3.84, 9.43], [1.182, 2.776, 0.209], [7.142, 5.491, 3.982], [3.09, 0.897, 6.536], [1.884, 1.256, 9.407], [6.874, 1.418, 10.119], [11.05, 7.88, 4.788], [0.691, 5.623, 5.56], [8.887, 7.363, 9.035], [6.952, 3.343, 4.887], [7.881, 7.069, 2.156], [1.678, 5.689, 7.838], [8.44, 4.815, 6.237], [0.032, 2.933, 9.02], [4.74, 10.301, 6.543], [7.189, 3.253, 7.922], [5.307, 10.954, 1.59], [9.967, 0.712, 8.491], [6.695, 1.434, 3.034], [10.55, 6.371, 7.387], [9.25, 2.143, 1.384], [9.618, 5.642, 4.166], [4.429, 1.701, 9.305], [8.0, 11.094, 1.386], [0.969, 10.338, 0.524], [8.454, 4.491, 1.728], [1.992, 8.475, 1.912], [5.682, 10.437, 9.792], [3.203, 10.594, 8.452], [10.553, 9.681, 9.385], [9.903, 6.372, 0.79], [9.143, 3.241, 3.873], [10.94, 5.922, 9.737], [5.34, 5.661, 1.025], [2.38, 7.976, 4.407], [4.878, 2.039, 0.576], [4.228, 5.059, 7.814], [9.072, 4.813, 8.623], [2.424, 3.638, 2.365], [3.393, 0.003, 11.11], [4.659, 8.153, 0.968], [6.327, 5.954, 8.868], [2.037, 2.156, 4.505], [9.946, 0.354, 10.969], [2.469, 3.401, 6.795], [5.822, 3.895, 10.376], [4.408, 6.209, 10.049], [6.719, 0.42, 7.849], [4.536, 2.754, 3.873], [3.167, 1.103, 2.322], [7.442, 5.939, 11.042], [3.421, 6.397, 2.441], [9.569, 2.884, 7.103], [0.566, 7.877, 0.028], [0.854, 6.284, 3.07], [7.524, 7.867, 4.521], [5.848, 1.061, 5.451]], "P": [[4.727, 6.901, 1.695], [8.41, 3.894, 7.486], [3.291, 10.665, 6.917], [7.059, 6.889, 3.438], [4.871, 6.372, 8.529], [6.783, 0.035, 9.37], [9.744, 6.237, 8.769], [0.787, 9.015, 1.079], [0.756, 6.416, 6.879], [9.767, 10.874, 9.601]], "Si": [[3.322, 0.524, 9.605], [10.7, 2.0, 7.843], [5.911, 5.518, 10.558], [1.216, 8.777, 5.254], [7.754, 9.5, 4.521], [6.689, 11.235, 2.328], [4.145, 0.678, 1.097], [9.436, 0.57, 1.249], [6.174, 11.119, 6.435], [3.067, 2.428, 3.258], [10.64, 10.038, 3.338], [8.256, 4.406, 4.635], [1.171, 3.912, 1.373], [8.39, 5.933, 1.044], [0.029, 6.357, 0.011], [2.16, 7.263, 2.982], [1.978, 2.033, 6.103], [5.508, 2.349, 10.374], [11.028, 6.334, 4.305], [2.768, 4.446, 7.976], [1.387, 2.708, 9.884], [9.509, 3.414, 2.318], [6.023, 2.206, 4.306]]}}, "structure_relaxed_by_dft": {"cubic_cell_side_angstrom": 11.254, "positions_angstrom": {"O": [[7.302, 10.071, 5.948], [9.27, 9.797, 4.169], [5.585, 7.157, 3.094], [6.753, 10.041, 3.418], [0.635, 10.087, 4.382], [8.206, 10.624, 9.524], [1.169, 5.354, 0.573], [11.064, 3.814, 2.185], [1.21, 7.833, 6.745], [10.846, 8.892, 2.134], [2.286, 9.83, 6.187], [4.541, 7.614, 7.797], [10.408, 0.129, 2.466], [0.52, 1.648, 6.688], [2.487, 3.834, 9.415], [1.193, 2.788, 0.198], [7.13, 5.487, 3.974], [3.068, 0.892, 6.533], [1.866, 1.256, 9.391], [6.867, 1.412, 10.115], [11.05, 7.871, 4.786], [0.641, 5.603, 5.582], [8.888, 7.354, 9.103], [6.963, 3.339, 4.865], [7.876, 7.058, 2.156], [1.643, 5.663, 7.842], [8.442, 4.82, 6.228], [0.04, 2.964, 9.004], [4.728, 10.308, 6.53], [7.155, 3.287, 7.907], [5.294, 10.933, 1.592], [9.982, 0.729, 8.498], [6.691, 1.425, 3.024], [10.535, 6.415, 7.422], [9.258, 2.14, 1.366], [9.598, 5.642, 4.153], [4.419, 1.682, 9.295], [7.991, 11.087, 1.365], [0.981, 10.336, 0.54], [8.447, 4.48, 1.736], [1.984, 8.444, 1.897], [5.71, 10.403, 9.814], [3.196, 10.584, 8.442], [10.561, 9.684, 9.351], [9.907, 6.357, 0.808], [9.165, 3.235, 3.874], [10.923, 5.888, 9.75], [5.342, 5.669, 1.022], [2.397, 7.97, 4.4], [4.859, 2.022, 0.573], [4.214, 5.115, 7.786], [9.058, 4.822, 8.606], [2.438, 3.638, 2.358], [3.376, 11.243, 11.1], [4.637, 8.149, 0.968], [6.319, 5.968, 8.859], [2.027, 2.161, 4.493], [9.954, 0.338, 10.958], [2.49, 3.407, 6.779], [5.805, 3.888, 10.37], [4.401, 6.208, 10.042], [6.698, 0.41, 7.859], [4.534, 2.742, 3.872], [3.155, 1.088, 2.326], [7.441, 5.92, 11.038], [3.427, 6.384, 2.436], [9.531, 2.881, 7.114], [0.545, 7.887, 0.017], [0.86, 6.264, 3.083], [7.513, 7.856, 4.515], [5.862, 1.065, 5.451]], "P": [[4.722, 6.9, 1.692], [8.387, 3.906, 7.476], [3.284, 10.661, 6.911], [7.05, 6.881, 3.434], [4.867, 6.401, 8.531], [6.786, 0.024, 9.374], [9.732, 6.234, 8.794], [0.789, 9.01, 1.076], [0.734, 6.407, 6.889], [9.777, 10.872, 9.588]], "Si": [[3.298, 0.515, 9.598], [10.689, 2.021, 7.838], [5.908, 5.513, 10.546], [1.229, 8.766, 5.253], [7.755, 9.489, 4.524], [6.685, 11.219, 2.317], [4.129, 0.658, 1.099], [9.434, 0.563, 1.24], [6.171, 11.115, 6.435], [3.066, 2.422, 3.251], [10.637, 10.028, 3.34], [8.263, 4.41, 4.621], [1.186, 3.919, 1.368], [8.39, 5.921, 1.046], [0.035, 6.358, 0.019], [2.164, 7.247, 2.979], [1.975, 2.044, 6.091], [5.495, 2.34, 10.367], [11.013, 6.324, 4.305], [2.776, 4.454, 7.961], [1.395, 2.72, 9.868], [9.514, 3.402, 2.312], [6.025, 2.204, 4.297]]}}, "run_times": ["melt and quench on the learned potential PET-MAD-S 1.6 (with VASP's single points, to correct its pressure), 6 runs (101 to 104 atoms): 3,618 to 8,738 s each on 4 vCPUs (AMD EPYC, Intel Xeon).", "r²SCAN+rVV10 relaxation in VASP, 6 runs (101 to 104 atoms): 290 to 965 s each on 16 vCPUs (AMD EPYC, Intel Xeon).", "r²SCAN response to a field in VASP, 4 runs (101 to 104 atoms): 1,064 to 1,726 s each on 16 vCPUs (AMD EPYC, Intel Xeon).", "r²SCAN response to a field in VASP (again, by damped steps, as the Born charges had missed their sum rule), 2 runs (101 to 104 atoms): 2,290 to 2,429 s each on 16 vCPUs (AMD EPYC).", "r²SCAN+rVV10 force constants in VASP, 4 runs (101 to 104 atoms): 451 to 688 s each on 16 vCPUs (AMD EPYC).", "r²SCAN+rVV10 elastic constants in VASP, 5 runs (101 to 104 atoms): 725 to 1,408 s each on 16 vCPUs (AMD EPYC, Intel Xeon).", "HSE06 levels in VASP, 4 runs (101 to 104 atoms): 146 to 244 s each on 16 vCPUs (AMD EPYC, Intel Xeon).", "r²SCAN optical spectrum in VASP, 4 runs (101 to 104 atoms): 413 to 1,390 s each on 16 vCPUs (AMD EPYC).", "r²SCAN+rVV10 elastic constants in VASP, with no result: 1,233 s on 16 vCPUs (AMD EPYC)."]}